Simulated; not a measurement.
{"material": "amorphous Ge₃₂Sb₁₁Te₅₇", "family": "selector and phase-change alloys", "design": {"base": "Te", "second": "Sb", "second_percent": 11, "third": "Ge", "third_percent": 32, "fourth": null, "fourth_percent": 0}, "nominal_atomic_percent": {"Ge": 32.0, "Sb": 11.0, "Te": 57.0}, "method": "One cell of this glass, which learned potentials quenched from the melt and DFT then relaxed. One cell's values scatter about the glass's. The melts were cooled under a load, which was chosen to bring six trial glasses near their measured densities. So fast a quench leaves more disorder than a real glass has, and the composition may really crystallise or unmix. VASP then calculated the cells in r²SCAN+rVV10 at one k-point, without spin. A cell counts as relaxed if no force is over 0.15 eV/Å. A learned potential proposes how the ions follow a strain or a field, and directions in which it slides are pinned. That can leave one cell's modulus a fifth too high. The moduli are Voigt's averages, an upper bound. Neighbours are counted within 0.4 Å of the sum of their covalent radii but not across four-membered rings, and their means are over the atoms. The mean bond length averages each kind of bond's median. The formation energy is from the elements' crystals and molecules, whose runs had their own cutoff and k-meshes, with no correction. The electrons' responses are plain r²SCAN's. The spectrum is of independent electrons on a finer mesh, with the empty bands raised by HSE06's shift. Tauc's line is fitted where α is 100,000 to 400,000 per cm. The index is at 1550 nm, from that spectrum alone. The index leaves out the defects' absorption, below the Tauc gap or under 0.25 eV in r²SCAN. A nearly gapless cell's index can be a fifth from the others'.", "check_against_measurements": {"summary": "Against measurements on chalcogenide films and glasses, this method's mean error, and its root-mean-square error in a change, were: density 3% low and 4% (32 cases, and 1 with no value); Young's modulus 14% low and 20% (32 cases); index 7% high and 11% (18 cases); dielectric constant κ 4% high and 24% (8 cases, and 2 with no value); Tauc gap 22% low and 29% (27 cases). Over amorphous materials of all sorts, they were 1% high and 2% for 50 bond lengths, and 1% high and 13% for 53 coordination numbers. Between like materials the Tauc gap did no better than predicting no change. There were too few cases to judge dielectric constant κ. No formation energy or thermal conductivity was compared.", "properties": {"density": {"bar": "met", "least_change_taken_as_resolved": "10%"}, "Young's modulus": {"bar": "missed, with an error in a change of 20%, against a bar of 13% and 44% for predicting no change", "least_change_taken_as_resolved": "22%"}, "refractive index": {"bar": "missed, with an error in a change of 11%, against a bar of 3.5% and 22% for predicting no change", "least_change_taken_as_resolved": "13%"}, "mean bond length": {"bar": "missed, with an error in a change of 2.7% among films, against a bar of 2% and 22% for predicting no change", "least_change_taken_as_resolved": "4%"}, "mean coordination number": {"bar": "missed, with an error in a change of 13% (15% among films), against a bar of 10% and 69% for predicting no change", "least_change_taken_as_resolved": "17%"}}, "failed": {"Tauc gap, between like materials": "an error in a change of 29%, against a bar of 9% and 24% for predicting no change"}}, "atoms_in_the_cell": {"Ge": 31, "Sb": 10, "Te": 55}, "density_g_per_cm3": 5.543, "youngs_modulus_gpa": 26.012, "mean_coordination": 2.792, "mean_bond_length_angstrom": 2.717, "formation_energy_ev_per_atom": 0.033, "refractive_index": 4.723, "tauc_gap_ev": 0.519, "bulk_modulus_gpa": 18.331, "shear_modulus_gpa": 10.293, "electronic_dielectric_constant": 17.525, "hse06_gap_between_levels_at_gamma_ev": 0.702, "failures": [], "structure_from_the_learned_potential": {"cubic_cell_side_angstrom": 14.554, "positions_angstrom": {"Ge": [[7.406, 6.352, 1.623], [6.859, 7.842, 6.171], [1.005, 11.413, 13.261], [9.988, 0.19, 4.654], [14.303, 3.562, 8.089], [11.957, 13.461, 3.915], [12.69, 6.701, 7.656], [9.87, 8.952, 8.758], [3.934, 7.56, 2.014], [7.398, 11.145, 9.793], [8.477, 4.251, 12.355], [14.398, 8.037, 2.154], [0.696, 12.496, 9.952], [5.03, 2.821, 11.147], [6.902, 2.163, 9.653], [12.938, 10.889, 7.868], [3.99, 0.499, 2.73], [7.767, 14.269, 12.85], [1.529, 5.516, 10.682], [11.14, 6.217, 0.298], [4.638, 4.63, 3.928], [14.291, 0.121, 13.902], [4.711, 9.838, 8.342], [10.896, 3.448, 6.746], [2.524, 3.256, 11.04], [9.722, 7.6, 13.256], [8.107, 8.863, 10.568], [14.19, 3.722, 13.661], [3.084, 10.969, 1.998], [10.556, 9.282, 5.123], [7.615, 13.903, 1.813]], "Sb": [[1.372, 7.969, 13.367], [13.612, 11.625, 1.202], [12.891, 6.504, 3.75], [8.339, 10.119, 0.724], [11.35, 1.935, 1.136], [2.158, 12.901, 7.732], [6.716, 2.878, 5.994], [4.131, 13.983, 9.797], [2.434, 1.683, 5.716], [13.057, 0.36, 7.624]], "Te": [[4.248, 14.104, 5.146], [9.06, 4.334, 0.378], [10.33, 11.169, 7.23], [1.071, 5.414, 4.721], [5.055, 0.729, 12.64], [12.001, 3.62, 9.268], [9.49, 7.183, 6.861], [7.078, 7.951, 13.849], [3.462, 9.973, 14.148], [8.906, 13.084, 10.621], [13.442, 4.062, 1.595], [4.997, 5.194, 1.214], [4.857, 11.291, 10.673], [11.24, 11.218, 2.874], [1.264, 1.704, 9.332], [7.865, 4.117, 8.243], [13.812, 12.957, 5.712], [12.601, 12.645, 13.32], [4.14, 3.599, 6.93], [13.493, 2.938, 5.651], [13.892, 5.852, 12.146], [6.356, 12.129, 0.279], [1.088, 9.974, 3.46], [0.965, 5.964, 8.122], [9.956, 10.022, 12.257], [12.337, 8.523, 9.628], [13.448, 0.353, 2.344], [2.113, 2.854, 13.604], [0.952, 10.093, 10.918], [5.013, 10.904, 3.82], [10.216, 0.728, 7.239], [9.97, 5.998, 11.165], [1.619, 6.363, 1.176], [5.49, 7.366, 8.503], [3.392, 7.061, 11.575], [10.307, 7.39, 2.57], [6.203, 1.538, 1.804], [7.947, 13.16, 4.309], [9.82, 13.937, 0.442], [2.406, 2.564, 3.011], [2.642, 13.444, 1.187], [12.655, 12.943, 9.777], [6.013, 5.023, 12.086], [3.425, 6.961, 4.68], [7.219, 5.38, 4.641], [12.674, 1.862, 12.638], [6.703, 11.068, 7.173], [13.114, 9.022, 0.101], [8.977, 1.856, 11.327], [9.944, 2.551, 3.633], [6.966, 9.032, 3.098], [13.176, 8.649, 5.701], [6.392, 0.121, 8.141], [2.394, 10.145, 7.261], [1.672, 13.776, 12.013]]}}, "structure_relaxed_by_dft": {"cubic_cell_side_angstrom": 14.646, "positions_angstrom": {"Ge": [[7.43, 6.518, 1.585], [7.007, 7.874, 6.227], [1.033, 11.501, 13.439], [10.014, 0.185, 4.659], [14.164, 3.575, 7.987], [12.072, 13.566, 4.055], [12.718, 6.806, 7.755], [9.935, 9.038, 8.799], [3.88, 7.635, 2.103], [7.455, 11.25, 9.859], [8.565, 4.344, 12.51], [14.536, 8.045, 2.217], [0.754, 12.599, 10.087], [5.05, 3.024, 11.215], [6.961, 2.273, 9.819], [13.034, 10.95, 8.021], [4.005, 0.474, 2.717], [7.857, 14.397, 12.932], [1.565, 5.287, 10.739], [11.221, 6.273, 0.399], [4.794, 4.499, 3.852], [14.394, 0.15, 14.011], [4.767, 9.791, 8.424], [10.691, 3.444, 6.744], [2.487, 2.912, 11.007], [9.822, 7.693, 13.415], [8.209, 8.996, 10.694], [14.307, 3.734, 13.689], [3.172, 10.886, 1.969], [10.704, 9.37, 5.145], [7.693, 13.969, 1.774]], "Sb": [[1.46, 7.946, 13.382], [13.719, 11.675, 1.255], [13.004, 6.532, 3.855], [8.392, 10.26, 0.702], [11.389, 1.898, 1.085], [2.174, 12.891, 7.797], [6.677, 2.996, 6.171], [4.191, 14.159, 9.977], [2.362, 1.808, 5.719], [13.095, 0.353, 7.587]], "Te": [[4.213, 14.327, 5.194], [9.094, 4.463, 0.459], [10.44, 11.258, 7.254], [1.112, 5.266, 4.648], [5.149, 0.735, 12.566], [11.899, 3.724, 9.215], [9.618, 7.205, 6.93], [7.14, 8.078, 13.91], [3.496, 10.062, 14.111], [8.941, 13.24, 10.647], [13.519, 4.105, 1.503], [5.067, 5.31, 1.198], [4.92, 11.407, 10.706], [11.327, 11.322, 2.948], [0.844, 1.498, 9.014], [7.929, 4.223, 8.377], [14.095, 13.054, 5.751], [12.701, 12.728, 13.472], [4.066, 3.738, 6.978], [13.309, 2.948, 5.588], [14.025, 5.883, 12.156], [6.396, 12.201, 0.226], [1.228, 9.918, 3.514], [0.844, 5.899, 8.223], [10.097, 10.084, 12.343], [12.414, 8.65, 9.741], [13.471, 0.385, 2.387], [2.151, 2.975, 13.71], [0.909, 10.187, 11.089], [5.111, 11.051, 3.79], [9.964, 0.77, 7.201], [10.154, 6.064, 11.35], [1.645, 6.366, 1.153], [5.602, 7.302, 8.516], [3.382, 7.048, 11.472], [10.45, 7.36, 2.763], [6.214, 1.476, 1.695], [7.905, 13.315, 4.301], [9.947, 13.977, 0.44], [2.427, 2.576, 2.958], [2.562, 13.401, 1.358], [12.806, 13.084, 9.829], [6.137, 5.188, 12.205], [3.47, 6.769, 4.699], [7.289, 5.433, 4.707], [12.895, 1.84, 12.582], [6.781, 11.074, 7.241], [13.246, 9.064, 0.185], [9.049, 1.935, 11.486], [9.952, 2.502, 3.506], [7.115, 9.214, 3.155], [13.321, 8.7, 5.733], [6.427, 0.226, 8.297], [2.369, 10.152, 7.437], [1.733, 13.826, 12.213]]}}, "run_times": ["melt and quench on a learned NEP in LAMMPS, and an anneal on PET-MAD-S 1.6, 6 runs (96 to 104 atoms): 707 to 1,125 s each on 4 vCPUs (Intel Xeon).", "r²SCAN+rVV10 relaxation in VASP, 6 runs (96 to 104 atoms): 627 to 1,550 s each on 16 vCPUs (AMD EPYC, Intel Xeon).", "r²SCAN response to a field in VASP (96 atoms): 1,140 s on 16 vCPUs (Intel Xeon).", "r²SCAN+rVV10 force constants in VASP (96 atoms): 793 s on 16 vCPUs (AMD EPYC).", "r²SCAN+rVV10 elastic constants in VASP, 6 runs (96 to 104 atoms): 1,178 to 2,056 s each on 16 vCPUs (AMD EPYC, Intel Xeon).", "HSE06 levels in VASP, 4 runs (96 to 104 atoms): 163 to 307 s each on 16 vCPUs (AMD EPYC, Intel Xeon).", "r²SCAN optical spectrum in VASP, 4 runs (96 to 104 atoms): 685 to 1,038 s each on 16 vCPUs (AMD EPYC).", "r²SCAN response to a field in VASP, with no result, 3 runs: 98 to 11,770 s each on 16 vCPUs (AMD EPYC, Intel Xeon)."]}